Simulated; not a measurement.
{"title": "A matched pair for the selective deposition of Ru: RuCp₂, with no inhibitor, on Ru(0001) and on hydroxylated SiC", "precursor": "RuCp₂ [bis(cyclopentadienyl)ruthenium]", "co-reactant": "H₂ [hydrogen]", "series": ["Selective deposition: each precursor, with no inhibitor, on two surfaces. The first is bare Ru(0001), and the second is 4H-SiC(0001), with one OH on each top Si atom", "Selective deposition: RuCp₂ [bis(cyclopentadienyl)ruthenium], with no inhibitor, on two surfaces. The first is bare Ru(0001), and the second is each member in turn"], "method": "Plane-wave PAW DFT, on periodic slabs. Learned potentials quenched any glass and proposed the poses and paths, and r²SCAN+rVV10 refined the lowest, so it gives the structures, bond lengths and charges. The other functionals' energies are single points on those structures, with hybrids only where the slab has a gap. A lower pose or path may exist, and only a few sorts of first reaction were searched.", "known_errors": "Such calculations failed our test of whether they predict a measured selectivity. A kinetic rule, which we fixed beforehand, turned their energies into a call of growth on one surface, on the other, or with no selectivity. It was right for 22 of 50 published cases (44%), where always saying “no selectivity” is right for 25. Of the 25 selective cases it got 6 and had 3 backwards, and it called 9 of the other 25 selective. Where all the functionals agreed it was right for 19 of 38. On 24 further cases it got 11, as does that same guess. This tests the slabs, the energies and that rule together, and says nothing of any one energy's accuracy. The simpler comparisons of rates that are given here weren't tested themselves, and neither they nor the methods' agreement should be read as a forecast of whether or where a film grows. Each surface is one small, ideal patch, which is taken to stay as it is. A rate is that of the most reactive site that was found, however scarce, so a face with few such sites can seem as reactive as one with many. Steps, grain boundaries, dirt, later reactions, the precursor's decomposition in the gas and the growth of nuclei are left out, so a ratio of first steps' rates isn't a film's selectivity. This method's transition states missed our check against measurements: r²SCAN+rVV10 put 18 of 19, mostly of small molecules on silicon and metals, lower against the gas than experiments do, and was off by 0.38 eV on average (76% of their mean size, or 3.7 decades in a rate at 250 °C), and rev-vdW-DF2 by 0.30 eV (59%). A second check judged r²SCAN+rVV10's mean errors by pass marks that we fixed beforehand. Its measurements are mostly of small molecules, and its desorptions mostly of weakly bound ones, near 200 K. The 55 free-energy barriers to desorption from metals were 22% off, mostly too high, which passes, but is no better than guessing one value for all (rev-vdW-DF2 was 30% off, mostly too low, and misses). Without Au and Ag r²SCAN+rVV10's error is 32%, which would miss. The 31 on bare oxides and graphite were 18% off, which passes (rev-vdW-DF2 was 29% off, and misses). The 20 prefactors of desorption were 1.5 decades off, mostly too high, which only just passes, but is no better than guessing one value for all. The 16 free-energy barriers to a first reaction on metals were 26% off, mostly too low, which misses (rev-vdW-DF2 was 26% off, mostly too low, and misses). The 14 free-energy barriers to a layer's decomposition on metals were 51% off, mostly too high, which misses, and is no better than guessing one value for all (rev-vdW-DF2 was 50% off, and misses). The worst was four times too high, in a perfect layer that left its fragments no free site, and 3 more layers gave no value. The 10 chances that a precursor reacts at a collision were 4.2 decades off, too high in 8, which misses, and is no better than guessing one value for all (rev-vdW-DF2 was 4.0 decades off, too high in 8, and misses). About half of those references are our estimates from the dose that saturates a face, whereas the calculation is for its best site. The 12 chances that H₂ or CH₄ reacts at a collision with a metal were 1.6 decades off, too high in 12, which passes (rev-vdW-DF2 was 1.0 decades off, too high in 10, and passes). The 43 full layers' densities were 27% off, which misses. On metals the outcome was right for 42 of 43 molecules that react on heating, and 18 of 27 that leave whole, which misses. Another 5 of its slowest cases hadn't ended. No rate was checked for a precursor of Mo, Ru or Hf, on a native oxide, or for any precursor on a layer.", "definitions": "Energies are electronic ones, in eV, with no zero-point term. A binding energy, a top and a reaction energy count from the surface and the molecule apart, and are negative where they lie lower. A reaction's top is its highest saddle, or what stands in for one, and its products may lie higher still. Its barrier is that top above the whole molecule's bound state, as it's given. No barrier was searched between that state and the gas or a path's start, so the desorption barrier is taken as the binding's size. A reaction's values are those of the site where its path was followed, and its product may lie lower at another. A table of the fastest reaction's rates takes each method's own fastest at each temperature. A star marks what is bound to the surface, and ·H a molecule or ligand that has taken up a hydrogen.", "rates": {"about": "Rates are by transition-state theory, from each named method's energies on r²SCAN+rVV10's structures, with a value for each temperature. The spread is the range of the methods' logarithms. rev-vdW-DF2 and optB88-vdW are close kin, so their agreement shows little. Gases are ideal, with their translation, rigid rotation, symmetry number and spin. Calculated vibrations are r²SCAN+rVV10's harmonic ones, of the whole molecule and of the surface's light atoms that it engages. A small imaginary one counts as real, and any under 50 cm⁻¹ is raised to that. Every site is taken to cover 0.2 nm², to match the calculated one, to ignore its neighbours and to trap each molecule that strikes it while it's empty. Desorption follows from that by detailed balance. “At once” marks a constant over kT/h, about 10¹³ s⁻¹, where this theory fails and no spread is given. A reaction's rate is how fast an unreacted site is converted for good, if that were its only reaction. A product can fall back until its by-product leaves, or until a further step uses it up, which is assumed to take a second. Only the time that a site spends unreacted is counted, so a rate can exceed that step's. An H atom that splits off an arriving molecule on a metal is assumed not to return. The rate includes the wait for a molecule, so it can't exceed the collisions, and methods that all reach that limit may still differ on the barrier. Tunnelling, other conformers and a weakly bound molecule's free gliding are left out, so the spread isn't the whole error. These are single steps on an ideal face, and not rates of growth.", "celsius": [150, 250, 350], "pressures_Pa": {"precursor": 10, "co-reactant": 100}}, "surfaces": {"Ru(0001)": {"is": "bare Ru(0001)", "work_function_eV": {"r²SCAN+rVV10": 5.15}}, "hydroxylated SiC": {"is": "4H-SiC(0001), with one OH on each top Si atom", "note": "The full, ordered layer is an idealised ending. It ends on a hexagonally stacked bilayer, which is one of this polytype's two sorts of terrace.", "slab's_band_edges_from_the_vacuum_eV": {"r²SCAN+rVV10": {"highest_filled": -5.78, "lowest_empty": -3.0}, "HSE06-D3(BJ)": {"highest_filled": -6.28, "lowest_empty": -2.91}}}}, "precursor_on_the_clean_surfaces": {"Ru(0001)": {"cell": "1.01 nm², 64 atoms before the gas, 3×3 k-points and 510 eV", "doubts": ["Some of these results are doubtful; see the notes after them."], "whole_molecule": {"held_by": "3 bonds between its Ru and the face's Ru and 6 bonds between its C and the face's Ru", "shortest_distances_Å": {"its Ru to the face's Ru": 2.47, "its C to the face's Ru": 2.13}, "its_most_stretched_bond": "Ru–C, by 111%", "bader_charge_of_the_bound_molecule_e": -0.47, "binding_energy_eV": {"r²SCAN+rVV10": -2.71, "rev-vdW-DF2": -2.33, "optB88-vdW": -2.21, "spread": "0.50 eV (18%)"}, "vibrations": "calculated"}, "fastest_reaction_by_r²SCAN+rVV10_at_250_C": {"equation": "RuCp₂ → C₁₀H₉Ru* + H*, by C–H scission", "doubts": ["Some of these results are doubtful; see the notes after them."], "sort": "scission of one of its C–H bonds", "lengths_at_its_top_Å": {"C–H, parting": 1.55}, "bader_charge_of_the_gas's_atoms_at_its_end_e": -0.76, "vibrations": "calculated", "log10_prefactor_per_second_at_250_C": 12.5, "notes_on_the_results": {"doubts": ["By r²SCAN+rVV10 at 250 °C its H could return within a second, so its rate holds only if that H is carried off."]}}, "log10_rate_of_the_fastest_reaction_per_site_per_second": {"r²SCAN+rVV10": [4.2, 4.2, 4.1], "rev-vdW-DF2": [4.2, 4.2, 4.1], "optB88-vdW": [4.2, 4.2, 4.1], "spread": [0.0, 0.0, 0.0]}, "notes_on_the_results": {"doubts": ["The bound molecule comes within 2.9 Å of its periodic image, so its energy includes that contact.", "The bound molecule has a bond far longer than in the gas (Ru–C, by 111%), so it's only loosely called whole. Its binding, and the barriers that count from it, are those of a molecule that has already opened or partly come apart."]}}, "hydroxylated SiC": {"cell": "0.98 nm², 132 atoms before the gas, 1×1 k-points and 540 eV", "whole_molecule": {"held_by": "no bond or hydrogen bond, going by distances", "shortest_distances_Å": {"its H to the face's O": 2.34}, "bader_charge_of_the_bound_molecule_e": 0.01, "binding_energy_eV": {"r²SCAN+rVV10": -0.57, "rev-vdW-DF2": -0.46, "optB88-vdW": -0.65, "HSE06-D3(BJ)": -0.6, "ωB97M-V": -0.63, "spread": "0.19 eV (33%)"}, "vibrations": "calculated", "desorption": {"log10_prefactor_per_second_at_250_C": 16.3, "log10_rate_constant_per_second": {"r²SCAN+rVV10": [10.9, 11.9, 12.6], "rev-vdW-DF2": [12.2, 13.0, "at once"], "optB88-vdW": [9.9, 11.1, 11.9], "HSE06-D3(BJ)": [10.5, 11.6, 12.4], "ωB97M-V": [10.1, 11.3, 12.1], "spread": [2.3, 1.9, null]}}}, "fastest_reaction_by_r²SCAN+rVV10_at_250_C": {"equation": "O–H* + RuCp₂ → O–Ru(C₅H₅)* + CpH", "doubts": ["Some of these results are doubtful; see the notes after them."], "sort": "exchange of its C₅H₅ with the face's O–H", "lengths_at_its_top_Å": {"O–H, parting": 3.2, "H–C, forming": 1.09, "Ru–O, forming": 2.11}, "reaction_energy_with_the_by_product_in_the_gas_eV": {"r²SCAN+rVV10": 1.58, "rev-vdW-DF2": 1.62, "optB88-vdW": 1.37, "HSE06-D3(BJ)": 1.61, "ωB97M-V": 1.54, "spread": "0.25 eV (16%)"}, "desorption_barrier_of_the_by_product_eV": {"r²SCAN+rVV10": 0.39, "rev-vdW-DF2": 0.33, "optB88-vdW": 0.47, "HSE06-D3(BJ)": 0.41, "ωB97M-V": 0.43, "spread": "0.14 eV (36%)"}, "vibrations": "calculated", "log10_prefactor_per_second_at_250_C": 12.4, "notes_on_the_results": {"doubts": ["Another proposed path, which might be lower, came to nothing in DFT.", "A path with a saddle 0.50 eV lower was passed over, for its poorer product or its other stages."]}}, "log10_rate_of_the_fastest_reaction_per_site_per_second": {"r²SCAN+rVV10": [-29.0, -23.5, -19.7], "rev-vdW-DF2": [-29.9, -24.2, -20.3], "optB88-vdW": [-25.3, -20.4, -17.1], "HSE06-D3(BJ)": [-30.0, -24.3, -20.3], "ωB97M-V": [-28.8, -23.3, -19.5], "spread": [4.7, 3.9, 3.2]}}}, "co_reactant_on_the_clean_surface": {"Ru(0001)": {"cell": "1.01 nm², 64 atoms before the gas, 3×3 k-points and 510 eV", "doubts": ["Some of these results are doubtful; see the notes after them."], "whole_molecule": {"held_by": "2 bonds between its H and the face's Ru", "shortest_distances_Å": {"its H to the face's Ru": 1.7}, "its_most_stretched_bond": "H–H, by 28%", "bader_charge_of_the_bound_molecule_e": -0.07, "binding_energy_eV": {"r²SCAN+rVV10": -0.68, "rev-vdW-DF2": -0.51, "optB88-vdW": -0.43, "spread": "0.25 eV (37%)"}, "vibrations": "calculated", "desorption": {"log10_prefactor_per_second_at_250_C": 14.7, "log10_rate_constant_per_second": {"r²SCAN+rVV10": [7.1, 8.5, 9.5], "rev-vdW-DF2": [9.1, 10.2, 10.9], "optB88-vdW": [10.1, 11.0, 11.6], "spread": [3.0, 2.5, 2.1]}}}, "fastest_reaction_by_r²SCAN+rVV10_at_250_C": {"equation": "H₂ → H* + H*", "doubts": ["Some of these results are doubtful; see the notes after them."], "sort": "scission of its H–H bond", "lengths_at_its_top_Å": {"H–H, parting": 1.17}, "bader_charge_of_the_gas's_atoms_at_its_end_e": -0.56, "barrier_eV": {"r²SCAN+rVV10": 0.02, "rev-vdW-DF2": 0.03, "optB88-vdW": 0.04, "spread": "0.02 eV"}, "top_eV": {"r²SCAN+rVV10": -0.66, "rev-vdW-DF2": -0.48, "optB88-vdW": -0.38, "spread": "0.28 eV (42%)"}, "reaction_energy_eV": {"r²SCAN+rVV10": -1.38, "rev-vdW-DF2": -1.17, "optB88-vdW": -1.04, "spread": "0.34 eV (25%)"}, "vibrations": "calculated", "notes_on_the_results": {"doubts": ["By r²SCAN+rVV10 at 250 °C its H could return within a second, so its rate holds only if that H is carried off."]}}, "log10_rate_of_the_fastest_reaction_per_site_per_second": {"r²SCAN+rVV10": [6.3, 6.2, 6.2], "rev-vdW-DF2": [6.3, 6.2, 6.2], "optB88-vdW": [6.3, 6.2, 6.2], "spread": [0.0, 0.0, 0.0]}, "notes_on_the_results": {"doubts": ["The bound molecule has a bond far longer than in the gas (H–H, by 28%), so it's only loosely called whole."]}}}, "comparison": {"about": "These are calculated steps on ideal slabs, and no forecast of whether or where a film grows, even where the methods agree. A rule that we built on such steps called 22 of 50 published cases of selective deposition rightly (44%), where always saying “no selectivity” gets 25. What follows comes from the same states as the rates above. The precursor's uptake is how often an empty site gains it for at least a second. Where the bound molecule stays that long, every collision is assumed to count, less any that a calculated saddle before that state turns back. Otherwise it's the collisions times the chance of its likeliest reaction that leaves its central atom there. It has a range where a product can fall back or carry that atom off, or where the whole molecule, if it ignored its neighbours, would fill most sites but leaves within a second, as the further step that uses that state up takes a second or no time. Where r²SCAN+rVV10 has a by-product leave within that second, its calculated exit is the further step, and gives no range.", "log10_of_the_precursor's_uptake_on_Ru(0001)_over_that_on_hydroxylated SiC": {"r²SCAN+rVV10": [33.3, 27.7, 23.8], "rev-vdW-DF2": [34.2, 28.4, 24.4], "optB88-vdW": [29.5, 24.6, 21.3], "spread": [4.7, 3.8, 3.1]}, "at_250_C": "By r²SCAN+rVV10, on Ru(0001) the precursor binds by 2.7 eV and stays, and is assumed to be taken up at every collision, which is an upper limit, as any barrier on its way in is left out. On Ru(0001) its bound state already has a bond far longer than in the gas, and so is partly reacted. On hydroxylated SiC the precursor is taken up by reacting (O–H* + RuCp₂ → O–Ru(C₅H₅)* + CpH), at under 10^-10 s⁻¹. On hydroxylated SiC that reaction may have an easier way than the one that is given, so the rate may be too low. Its calculated uptake is at least tenfold faster on Ru(0001) by all 3 methods."}}